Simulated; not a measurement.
{"formula": "La2O2S", "space_group": "P-3m1", "property": "relaxed structure and ground state", "method": {"name": "PBE+D3", "program": "dft", "in_general": "The crystal is relaxed with density functional theory in a plane-wave PAW code, using PBE+D3, with spin. That is PBE, a GGA functional, with the D3(BJ) correction for dispersion forces. DFT starts from a learned potential's guess (PET-MAD or PET-OMat) where that lies near the starting structure, and from the starting structure too where the guess goes far. A few collinear magnetic orders are tried wherever a moment survives, and the relaxation keeps the starting symmetry unless such an order lowers it. All this is at 0 K, for perfectly ordered crystals, without zero-point energy, spin–orbit coupling or a Hubbard U."}, "values": {"volume_Å3_per_atom": 19.47, "density_g_per_cm3": 5.83, "formation_energy_eV_per_atom": -3.237, "band_gap_eV": 3.11, "least_direct_gap_eV": 3.26, "magnetic_order": "none"}, "structure": {"cell": {"a": 4.034, "c": 6.908}, "sites": [["La", "2d", "1/3", "2/3", 0.2791], ["O", "2d", "1/3", "2/3", 0.6291], ["S", "1a", 0, 0, 0]], "relaxed_in": "PBE+D3", "starting_structure": "a measured one from the Crystallography Open Database", "before_relaxation": {"space_group": "P-3m1", "cell": {"a": 4.049, "c": 6.939}, "sites": [["La", "2d", "1/3", "2/3", 0.2793], ["O", "2d", "1/3", "2/3", 0.6287], ["S", "1a", 0, 0, 0]]}}, "measured": ["Measured at an unlisted temperature: a = 4.049 Å and c = 6.939 Å (Morosin, Acta Crystallographica B 29, 2647, 1973; COD 2106402). The relaxed volume is 1.2% smaller. In the measured cell, the relaxed fractional coordinates put every atom within 0.01 Å of its measured place."], "notes_on_the_results": {"notes": ["Relaxed La₂O₂S: space group P-3m1, 5 atoms in the primitive cell, 19.47 Å³ per atom, 5.83 g/cm³", "Neighbours: La has 4 O (3 at 2.41 and 1 at 2.42 Å) and 3 S at 3.02 Å. O has 4 La (3 at 2.41 and 1 at 2.42 Å). S has 6 La at 3.02 Å. The shortest La–La distance is 3.84 Å.", "Formation energy: −3.237 eV per atom, from double hcp La (space group P6_3/mmc), O₂ molecules and orthorhombic S₈ (space group Fddd).", "Magnetism: no moments survive from a start with parallel spins.", "Band gap (PBE+D3): 3.11 eV, indirect, from A to K. The least direct gap is 3.26 eV, at Γ."]}, "run_times": {"this_calculation": ["PBE+D3 single point, 2 runs (5 atoms): 4 s (144 k-points, spin-polarised) and 5 s (450 k-points) on 4 vCPUs (Intel Xeon).", "PBE+D3 relaxation (5 atoms, 144 k-points, 5 steps): 6 s on 4 vCPUs (Intel Xeon).", "PBE+D3 single point with band energies, 4 runs (5 atoms, 144 k-points): from 3 s (bands at 9 k-points) to 5 s (bands at 83 k-points) on 4 vCPUs, summing to 16 s.", "s-dftd3, D3 dispersion energies at several volumes (5 atoms): 1 s on 4 vCPUs (AMD EPYC).", "Together these used 2.1 vCPU-minutes."]}}